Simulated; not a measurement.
{"step": "AlH3I* → AlH2I* + H*", "face": "θ-CuAl₂(001)", "about": "Part of a network of reactions for the thermal atomic layer deposition of CuAl2 on itself. The slab was cut from the crystal at rev-vdW-DF2's lattice (a = 6.044, c = 4.870 Å), and is 7.1 Å thick, with its lowest 55% of atoms held and Al outermost. In rev-vdW-DF2 it had the lowest surface energy of 29 endings of 9 low-index faces that aren't polar, each in its smallest cell, at chemical potentials midway between those of the film's equilibria with its two neighbouring solids. In rev-vdW-DF2's tests of this slab with Cl, CO and an adatom, a finer k-mesh than the energies' moved an energy of adsorption by up to 0.07 eV (5.8%), a wider cell (where the site was the same) by 0.02 eV (1.8%), and more held layers by 0.10 eV (8.0%), where the percentages are of those energies' mean size. The film is taken to be this form of the crystal, though it may grow in another, or be amorphous.", "method": "Plane-wave PAW DFT in our DFT code. rev-vdW-DF2 made the structures and vibrations, from starts that learned potentials proposed, and r²SCAN+rVV10, optB88-vdW and RPBE are single points on those structures. optB88-vdW is close kin to rev-vdW-DF2, so their agreement shows little, and RPBE has no dispersion, so it binds large fragments too weakly. A star marks what is adsorbed. Each fragment is alone in its cell on a clean face, where a film that grows is crowded and rough. Energies are electronic, with no zero-point energy unless they say so. The slab is Al64Cu24, with its lowest 48 atoms held, in a cell of 1.46 nm² by 25 Å, with a dipole correction. Its k-mesh is 3×3 for structures and 3×3 for energies, which are extrapolated from a Gaussian smearing of 0.2 eV. Each energy had a search for lower electronic states. rev-vdW-DF2's also tested for a magnet, and the other methods have spin only where it found one. Wavenumbers are with the slab held still, so by the reduced mass the stretch of a bond to one of its atoms is too low, by up to about half where that atom is much the lighter. Reactants and products are each at their lowest found, and apart, from runs that aren't among those timed here. Atoms count as bonded within 1.22 times the sum of their covalent radii plus 0.1 Å, and hollows of different stacking aren't told apart.", "search": "The learned potential PET-MAD began 18 scans and 40 guesses with the bonds half made, and refined the lowest, which it also tried at 24 other places. Another learned potential climbed from 32 copies of the lowest tops. DFT tried 4 of the lowest paths, and a lower one may exist. Moves between sites and conformers are taken to be faster than the step. One calculator jumped between all these structures, which is the likely cause of any warning on its trajectory's energy.", "known_errors": ["Against 15 barriers of small molecules on Ru, Rh, Ir and NiAl, derived from measurements (three are those of functionals that match molecular beams, one of them RPBE), the mean absolute error was 0.41 eV (46% of the mean size) in rev-vdW-DF2, 0.50 (55%) in r²SCAN+rVV10, 0.35 (39%) in optB88-vdW and 0.16 (18%) in RPBE. On average rev-vdW-DF2 put the 7 from the gas 0.56 eV (77%) too low, the 5 splittings on the surface 0.29 eV (31%) too low and the 3 recombinations 0.28 eV (22%) too high. In rev-vdW-DF2, 29 differences between them of over 0.2 eV (0.87 on average) were 58% off, and 86% had the right sign. So rev-vdW-DF2 missed our pass mark (0.2 eV and 25%, with differences under 50% off and 85% right in sign). RPBE met it. Trends between faces are barely tested. No measured case had a halogen, a precursor or a large ligand, or was on Mo or a silicide.", "In all 26 whole reactions that were checked against tabulated enthalpies (of metal halides, carbonyls and RuO₄), all four methods put the way from the gaseous precursor to the film too far uphill, by a mean 1.6 to 1.9 eV a molecule (47% to 57% of the mean size). Their spread doesn't show this error, and how it's shared among the steps is unknown.", "A random 162 steps were searched again on PET-MAD alone, about three times as hard and from another seed. In rev-vdW-DF2 its top was over 0.1 eV lower (about 14% of a typical barrier) in 24, and that much higher in 11. Only 10 of the lower ones were converged saddles that lead to the products, and those were at most 0.5 eV lower.", "As a test of the program alone, VASP made r²SCAN+rVV10 single points on the same structures for 1099 steps of smaller fragments without spin. Its barriers differed from our DFT code's by a mean 0.004 eV (0.6% of their mean size), and by at most 0.03."], "outcome": "The top is a saddle that was converged on DFT's forces, with a negative curvature along its mode. DFT relaxations from its two sides gave the structures before and after it. Those could stop at 0.05 eV/Å, so either may be a shelf and no true minimum.", "top_above_the_reactants_eV": {"rev-vdW-DF2": 0.65, "r²SCAN+rVV10": 0.68, "optB88-vdW": 0.6, "RPBE": 0.45, "range": "0.23 eV, 39% of their mean size (0.08 eV without RPBE)"}, "reaction_energy_eV": {"rev-vdW-DF2": 0.32, "r²SCAN+rVV10": 0.48, "optB88-vdW": 0.28, "RPBE": 0.27, "range": "0.21 eV, 62% of their mean size (0.20 eV without RPBE)", "signs": "agree"}, "rates": {"about": "By transition-state theory, at kT/h over the highest in free energy of the top and the two sides, with no tunnelling, diffusion or count of equivalent paths. Where two fragments meet, a constant is per site, and is to be multiplied by both coverages. The adsorbate's atoms vibrate harmonically on a rigid slab, with imaginary modes and those under 50 cm⁻¹ raised to that, which understates the entropy of what is loosely bound.", "°C": [200, 300, 400], "forward": {"rev-vdW-DF2_zero_point_change_to_the_top_eV": -0.06, "rev-vdW-DF2_prefactor_over_the_top_at_300_°C_per_s": "1.9e+13", "log10_rate_constant_per_s": {"rev-vdW-DF2": [6.9, 8.0, 8.9], "r²SCAN+rVV10": [6.6, 7.8, 8.7], "optB88-vdW": [7.4, 8.5, 9.3], "RPBE": [9.0, 9.8, 10.4], "range": [2.4, 2.0, 1.7], "range_without_RPBE": [0.8, 0.7, 0.6]}}, "backward": {"rev-vdW-DF2_zero_point_change_to_the_top_eV": -0.02, "rev-vdW-DF2_prefactor_over_the_top_at_300_°C_per_s": "8.7e+12", "log10_rate_constant_per_s": {"rev-vdW-DF2": [9.5, 10.1, 10.6], "r²SCAN+rVV10": [10.9, 11.3, 11.6], "optB88-vdW": [9.7, 10.3, 10.7], "RPBE": [11.1, 11.5, 11.7], "range": [1.6, 1.4, 1.1], "range_without_RPBE": [1.4, 1.2, 1.0]}}}, "in_rev-vdW-DF2": {"apart": {"AlH3I*": "Al to 4 Al and 1 Cu; H to 1 Al (×3); I to 1 Al", "AlH2I*": "Al to 4 Al and 1 Cu; H to 1 Al (×2); I to 1 Al", "H*": "H to 1 Al"}, "along_the_path": {"before": {"eV_against_the_top_on_the_structures_mesh": -0.39, "parting_Al1–H2_Å": 1.96, "bonded": "Al to 2 Al; H to 1 Al (×3)"}, "top": {"eV_against_the_top_on_the_structures_mesh": 0.0, "parting_Al1–H2_Å": 4.1, "bonded": "Al to 3 Al; H to 1 Al (×3)"}, "after": {"eV_against_the_top_on_the_structures_mesh": -0.28, "parting_Al1–H2_Å": 4.98, "bonded": "Al to 3 Al; H to 2 Al; H to 1 Al (×2)"}}, "at_the_top": {"bonds_to_the_slab_Å": {"Al1–Al(s)": [2.58, 2.71, 3.0], "H2–Al(s)": [1.63], "H3–Al(s)": [1.77], "H4–Al(s)": [1.79]}, "own_bonds_Å": {"Al1–H3": 1.74, "Al1–H4": 1.71, "Al1–I5": 2.5}, "bader_charge_e": "not given, as its basins were doubtful", "work_function_eV": {"clean": 4.06, "with_it": 4.5}, "largest_move_of_a_slab_atom_Å": 0.4, "wavenumbers_cm-1": "381i 19 19 76 170 186 388 416 469 619 1029 1175 1272 1422 1653", "structure_Å": "Al1 0.00 0.00 2.11; H2 2.81 2.92 1.52; H3 -0.91 1.47 1.89; H4 -1.31 -1.08 1.88; I5 0.84 -0.06 4.47; Al(s) 1.31 -0.43 -0.07; Al(s) -1.68 -1.57 0.20; Al(s) -0.82 1.66 0.13; Al(s) 2.34 2.44 0.04"}}, "run_times": ["a search for a fragment's poses with the learned potential PET-MAD (93 atoms): 293 s on 16 vCPUs (AMD EPYC).", "a search for a step's saddles with the learned potential PET-MAD (93 atoms): 733 s on 16 vCPUs (AMD EPYC).", "rev-vdW-DF2 search for a saddle and its ends in our DFT code, with the learned potential PET-MAD choosing the steps, 2 runs (93 atoms): 695 to 1,472 s each on 16 vCPUs (AMD EPYC).", "rev-vdW-DF2 relaxation of a slab in our DFT code (88 atoms): 45 s on 16 vCPUs (AMD EPYC).", "rev-vdW-DF2 single point on a slab in our DFT code, with a search for lower electronic states, 3 runs (88 to 93 atoms): 29 to 243 s each on 16 vCPUs (AMD EPYC).", "r²SCAN+rVV10 single point on a slab in our DFT code, with a search for lower electronic states, 2 runs (88 to 93 atoms): 112 to 221 s each on 16 vCPUs (AMD EPYC).", "optB88-vdW single point on a slab in our DFT code, with a search for lower electronic states, 2 runs (88 to 93 atoms): 32 to 40 s each on 16 vCPUs (AMD EPYC).", "RPBE single point on a slab in our DFT code, with a search for lower electronic states, 2 runs (88 to 93 atoms): 34 to 40 s each on 16 vCPUs (AMD EPYC).", "searches for saddles and their ends with a learned potential, and not DFT (93 atoms): 24 s on one shared H100.", "rev-vdW-DF2 force constants of an adsorbate by finite differences in our DFT code (93 atoms): 973 s on 16 vCPUs (AMD EPYC)."]}